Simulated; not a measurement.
{"formula": "BaPd5Ge3", "space_group": "Cmcm", "property": "band gap", "method": {"name": "HSE06, without phonons or spin–orbit coupling", "program": "dft", "known_error": "In our tests HSE06 closed several narrow gaps, of up to 0.3 eV, and an optical one of 0.75 eV. A zero can also be false where the real crystal has a lower symmetry."}, "values": {"band_gap_eV": 0.0}, "structure": {"cell": {"a": 3.982, "b": 13.08, "c": 12.999}, "sites": [["Ba", "4c", 0, 0.1586, 0.25], ["Pd", "4a", 0, 0, 0], ["Pd", "8f", 0, 0.1995, 0.568], ["Pd", "8f", 0, 0.4472, 0.1443], ["Ge", "4c", 0, 0.8878, 0.25], ["Ge", "8f", 0, 0.3816, 0.5362]], "relaxed_in": "r²SCAN", "starting_structure": "a calculated one from the Alexandria database"}, "ground_state": {"method": "r²SCAN", "program": "dft", "energy_above_hull_meV_per_atom": 0, "band_gap_eV": 0.0, "magnetic_order": "none"}, "run_times": {"this_property": ["HSE06 single point with band energies (18 atoms, 81 k-points, bands at 13 k-points): 2.5 min on 16 vCPUs (Intel Xeon)."]}}